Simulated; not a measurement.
{"formula": "ZnBeSi2N4", "space_group": "I-4", "property": "infrared spectrum", "method": {"name": "r²SCAN, from the harmonic vibrations at Γ and the Born charges", "program": "dft", "known_error": "In our tests of r²SCAN on 200 measured infrared and Raman lines of 41 crystals, half of the frequencies were within 1.6% and nine in ten within 7%, soft ones worst, but no intensity was compared with a measurement."}, "notes": ["By symmetry, the optical modes are 3A, seen in Raman spectra alone; and 6B + 6E, seen in both Raman and infrared spectra.", "Only a few kinds of bond are examined in naming a mode's motion, so it may also stretch others.", "The lines are at their harmonic, transverse frequencies. Stability away from Γ wasn't calculated. Intensities are areas, averaged over directions and for a mole of the formula as it's written. A relative one has the largest as 100, and is null where symmetry forbids the line. Brackets give the direction of the field that is absorbed. Only the main shares of the kinetic energy are given.", "The remaining notes are on the crystal's structure and ground state.", "The gap in r²SCAN is typically 20 to 30% too narrow, by our tests."], "structure": {"cell": {"a": 4.24, "c": 8.256}, "sites": [["Zn", "2a", 0, 0, 0], ["Be", "2c", 0, 0.5, 0.25], ["Si", "2b", 0, 0, 0.5], ["Si", "2d", 0, 0.5, 0.75], ["N", "8g", 0.219, 0.2311, 0.6336]], "relaxed_in": "r²SCAN", "starting_structure": "a calculated one from the Open Quantum Materials Database"}, "values": {"infrared_active_lines": 12, "strongest_line_cm-1": 734, "its_intensity_km_per_mol": 2353, "total_intensity_km_per_mol": 8760, "highest_polar_longitudinal_frequency_cm-1": 1045, "lines": [{"frequency_cm-1": 243, "symmetry": "B (∥ c)", "relative_intensity": 0, "raman_active": true, "kinetic_energy": "Zn 61%, Si 24%"}, {"frequency_cm-1": 254, "symmetry": "E (⊥ c)", "relative_intensity": 2, "raman_active": true, "kinetic_energy": "Zn 58%, Si 19%, N 19%"}, {"frequency_cm-1": 473, "symmetry": "E (⊥ c)", "relative_intensity": 5, "raman_active": true, "kinetic_energy": "Si 67%, N 18%"}, {"frequency_cm-1": 488, "symmetry": "B (∥ c)", "relative_intensity": 0, "raman_active": true, "kinetic_energy": "Be 46%, Si 44%"}, {"frequency_cm-1": 534, "symmetry": "E (⊥ c)", "relative_intensity": 25, "raman_active": true, "kinetic_energy": "N 62%, Be 31%", "motion": "stretches Be–N"}, {"frequency_cm-1": 579, "symmetry": "E (⊥ c)", "relative_intensity": 42, "raman_active": true, "kinetic_energy": "Be 45%, N 38%"}, {"frequency_cm-1": 609, "symmetry": "B (∥ c)", "relative_intensity": 54, "raman_active": true, "kinetic_energy": "N 72%, Be 18%", "motion": "stretches Be–N"}, {"frequency_cm-1": 625, "symmetry": "A", "relative_intensity": null, "raman_active": true, "kinetic_energy": "N 100%"}, {"frequency_cm-1": 655, "symmetry": "B (∥ c)", "relative_intensity": 2, "raman_active": true, "kinetic_energy": "Si 41%, N 34%, Be 22%"}, {"frequency_cm-1": 708, "symmetry": "A", "relative_intensity": null, "raman_active": true, "kinetic_energy": "N 100%"}, {"frequency_cm-1": 734, "symmetry": "E (⊥ c)", "relative_intensity": 100, "raman_active": true, "kinetic_energy": "N 53%, Si 45%", "motion": "stretches Si–N"}, {"frequency_cm-1": 771, "symmetry": "B (∥ c)", "relative_intensity": 18, "raman_active": true, "kinetic_energy": "N 61%, Si 31%", "motion": "stretches Si–N"}, {"frequency_cm-1": 857, "symmetry": "E (⊥ c)", "relative_intensity": 73, "raman_active": true, "kinetic_energy": "N 80%, Si 20%", "motion": "stretches Si–N"}, {"frequency_cm-1": 872, "symmetry": "A", "relative_intensity": null, "raman_active": true, "kinetic_energy": "N 100%", "motion": "stretches Si–N"}, {"frequency_cm-1": 895, "symmetry": "B (∥ c)", "relative_intensity": 50, "raman_active": true, "kinetic_energy": "N 80%, Si 20%", "motion": "stretches Si–N"}]}, "ground_state": {"method": "r²SCAN", "program": "dft", "energy_above_hull_meV_per_atom": 51, "magnetic_order": "none"}, "notes_on_the_results": {"notes": ["The Born charges, as means over directions and each element's atoms, are 1.73 for Zn, 1.89 for Be, 3.20 for Si and −2.51 for N."]}, "run_times": {"this_property": ["r²SCAN DFPT Γ-point phonons, permittivity and Born charges with their ground state (8 atoms, 128 k-points, further k-points of its own for the field's response): 12 s on 16 vCPUs (AMD EPYC)."]}}